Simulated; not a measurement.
{"formula": "SbP2O6F", "space_group": "C2/c", "property": "Mössbauer parameters", "of": {"nucleus": "121Sb"}, "method": {"name": "r²SCAN", "program": "dft", "known_error": "In our tests its isomer shifts missed 16 measured ones by 0.5 mm/s on average, and its quadrupole couplings missed 83 measured ones of various elements, three of them Sb's, by 10% in the median."}, "notes": ["The parameters are for atoms at rest. Velocities are for the γ ray of 37.13 keV. The coupling is eQVzz, for the ground level's tabulated quadrupole moment Q of −543 mb (Stone, IAEA, INDC(NDS)-0833, 2021).", "The isomer shift is against InSb, from the density at the nucleus by a straight line that is fitted to the measured shifts of 16 sites. In our tests that line put InSb itself at +0.47 mm/s, and not at zero. How well it ranks similar crystals hasn't been tested.", "Spin–orbit coupling is left out, which can move the gradients at and beside Sb. In our tests it moved some heavy elements' by next to nothing, and Bi's in Bi₂Se₃ by over half.", "The remaining notes are on the crystal's structure and ground state.", "The gap in r²SCAN is typically 20 to 30% too narrow, by our tests."], "caution": "The crystal's structure or ground state is in some doubt; see the notes after the results.", "values": {"sites": {"Sb": {"isomer_shift_mm_per_s": -8.25, "quadrupole_coupling_mm_per_s": 10.89, "Vzz_1e21_V_per_m2": -24.8, "asymmetry": 0.39, "Vzz_axis": "along b"}}}, "structure": {"cell": {"a": 13.266, "b": 11.79, "c": 4.379, "beta": 116.12}, "sites": [["Sb", "4e", 0, 0.2394, 0.25], ["P", "8f", 0.2348, 0.0802, 0.5316], ["O", "8f", 0.1121, 0.1094, 0.4162], ["O", "8f", 0.1782, 0.3378, 0.265], ["O", "8f", 0.2485, 0.4583, 0.7903], ["F", "4e", 0, 0.7906, 0.25]], "relaxed_in": "r²SCAN", "starting_structure": "a calculated one from the Alexandria database"}, "ground_state": {"method": "r²SCAN", "program": "dft", "energy_above_hull_meV_per_atom": 41, "magnetic_order": "none"}, "notes_on_the_results": {"notes": ["By Löwdin's projections, Sb's valence shell holds 1.82 s and 1.49 p electrons, of which the p orbital along the axis of Vzz holds 0.62 electrons, and the two across it 0.44 each on average. These counts move charge from anions to cations, so they compare only between sites with like neighbours, and to about 0.03 electron. In our tests an imbalance of under 0.2 electron followed the gradient poorly. In a few test crystals an s electron was worth about −19 mm/s of shift, and a p electron +1.", "The remaining notes are on the crystal's structure and ground state.", "The crystal's relaxation moved far from the starting structure."]}, "run_times": {"this_property": ["r²SCAN single point with electric field gradients (20 atoms, 135 k-points): 8 s on 16 vCPUs (AMD EPYC).", "r²SCAN single point (20 atoms, 135 k-points): 12 s on 16 vCPUs (AMD EPYC).", "Together these used 5.3 vCPU-minutes."]}}